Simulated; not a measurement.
{"formula": "C4H10N3O5P", "space_group": "P-1", "property": "relaxed structure and formation energy", "method": {"name": "r²SCAN+rVV10", "program": "dft", "known_error": "On molecular and organic crystals with hydrogen in our tests, none with a Hubbard U, it put 14 formation energies 0.1 eV per atom below their measured enthalpies, and made volumes 5% too small, on average. Its competing phases and elements may have used any of our builds. Put on one zero, their energies agreed within 0.13 meV per atom in nine of ten, but about one magnetic run in fifty ended in another state."}, "notes": ["The hull is built from a list of measured and predicted phases of these elements, in the same method. Most of those were relaxed by a learned potential and then loosely by DFT, which in a few left the potential's cell as it was.", "The formation energy leaves out zero-point energy, which matters with so much hydrogen, and in our tests those of compounds rich in N–H bonds lay 0.06 to 0.19 eV per atom below their measured enthalpies.", "The cohesive energy is relative to free atoms, and not to free molecules.", "An organic compound can lie far above the hull and still keep, since its bonds change only over high barriers.", "The groups are judged by their atoms' distances, and leave out bonds to metals.", "A label such as C1 counts that element's sites, in the structure's order.", "The formation energy is relative to graphite, H₂ molecules, black P (measured enthalpies usually start from red P or else from white P, which lies higher), O₂ molecules and N₂ molecules.", "Our list of phases has no other structure of this formula, so none was compared.", "In a crystal of molecules, the gap in r²SCAN+rVV10 was typically 35 to 45% narrower than by G₀W₀ in our tests."], "values": {"formation_energy_eV_per_atom": -0.769, "energy_above_hull_meV_per_atom": 118, "cohesive_energy_eV_per_atom": 4.52, "band_gap_eV": 3.33, "gap_is_direct": false, "least_direct_gap_eV": 3.39, "density_g_per_cm3": 1.67, "volume_Å3_per_atom": 9.13, "magnetic_order": "none", "covalent_groups_of_non_metals_per_formula_unit": {"C4H6N3": 1, "H2PO4": 1, "H2O": 1}, "dimensions_of_bonding": 0, "is_polar": false, "nearest_neighbours_Å": {"H–O": 0.98, "H–N": 1.02, "C–H": 1.08, "C–N": 1.32, "P–O": 1.51}, "neighbours": {"C1 and C4": "1 H at 1.08 to 1.09 Å, 1 N at 1.32 to 1.34 Å and 1 C at 1.37 to 1.40 Å (N–C–C 119 to 124°)", "C2": "3 N (1 at 1.32, 1 at 1.34 and 1 at 1.36 Å)", "C3": "1 H at 1.08 Å and 2 C at 1.37 and 1.40 Å (C–C–C 116°)", "H1, H7 and H10": "1 C at 1.08 to 1.09 Å", "H2 and H8": "1 N at 1.02 Å, facing 1 O at 1.83 to 1.85 Å (N–H···O 166 to 173°)", "H3": "1 N at 1.05 Å, facing 1 O at 1.62 Å (N–H···O 175°)", "H4, H5, H6 and H9": "1 O at 0.98 to 1.02 Å, facing 1 O at 1.54 to 1.74 Å (O–H···O 167 to 177°)", "P": "4 O (1 at 1.51, 1 at 1.52 and 2 at 1.57 Å)", "O1 and O4": "1 P at 1.51 to 1.52 Å", "O2 and O3": "1 H at 1.00 to 1.02 Å and 1 P at 1.57 Å", "O5": "2 H at 0.98 Å (107° apart)", "N1": "2 C at 1.32 and 1.34 Å (117° apart)", "N2": "1 H at 1.05 Å and 2 C at 1.34 and 1.36 Å (C–N–C 122°)", "N3": "2 H at 1.02 Å (118° apart) and 1 C at 1.32 Å"}, "lowest_mixture_of_other_formulas": [{"formula": "(NH4)2HPO4", "space_group": "P2_1/c", "share_of_atoms": 0.696, "formation_energy_eV_per_atom": -1.097, "structure_is_from": "the Materials Project"}, {"formula": "C3H3O3N3", "space_group": "C2/c", "share_of_atoms": 0.174, "formation_energy_eV_per_atom": -0.711, "structure_is_from": "the Materials Project"}, {"formula": "C", "share_of_atoms": 0.13}], "energy_above_that_mixture_meV_per_atom": 118}, "measured": ["Measured at 293 K: a = 6.212 Å, b = 8.600 Å, c = 9.462 Å, α = 109.56°, β = 106.38° and γ = 95.50° (Marouani et al., Acta Crystallographica E, 2011; COD 2229807). The relaxed volume is 6.0% smaller. In the measured cell, the relaxed fractional coordinates put every atom but H within 0.12 Å of its measured place, and every H within 0.25 Å. A measured place of H is often rough, above all where it was found with X-rays, which hardly see H and put it too near the atom that it is bonded to.", "Measured: volume 9.71 Å³/atom (293 K, diffraction)."], "structure": {"cell": {"a": 6.141, "b": 8.491, "c": 9, "alpha": 107.07, "beta": 106.53, "gamma": 96.52}, "sites": [["C", "2i", 0.0046, 0.3575, 0.0906], ["C", "2i", 0.0652, 0.895, 0.1138], ["C", "2i", 0.2393, 0.3944, 0.1051], ["C", "2i", 0.3137, 0.2752, 0.003], ["H", "2i", 0.063, 0.5535, 0.8298], ["H", "2i", 0.1493, 0.1271, 0.2957], ["H", "2i", 0.2172, 0.0424, 0.8162], ["H", "2i", 0.2239, 0.4906, 0.5404], ["H", "2i", 0.3221, 0.7584, 0.3731], ["H", "2i", 0.3049, 0.2402, 0.5759], ["H", "2i", 0.3567, 0.5096, 0.1931], ["H", "2i", 0.3792, 0.0559, 0.2361], ["H", "2i", 0.3821, 0.0967, 0.643], ["H", "2i", 0.4906, 0.2834, 1.0014], ["P", "2i", 0.1676, 0.7441, 0.5597], ["O", "2i", 0.0828, 0.2977, 0.4473], ["O", "2i", 0.1605, 0.7332, 0.3807], ["O", "2i", 0.3054, 0.6108, 0.6076], ["O", "2i", 0.3048, 0.9145, 0.6844], ["O", "2i", 0.4366, 0.2114, 0.6469], ["N", "2i", 0.1457, 0.7824, 0.0149], ["N", "2i", 0.1616, 0.1334, 0.8958], ["N", "2i", 0.2055, 0.0383, 0.2199]], "relaxed_in": "r²SCAN+rVV10", "before_relaxation": {"source": "a measured one from the Crystallography Open Database", "space_group": "P-1", "cell": {"a": 6.212, "b": 8.6, "c": 9.462, "alpha": 109.56, "beta": 106.38, "gamma": 95.5}, "sites": [["C", "2i", 0.0099, 0.357, 0.0925], ["C", "2i", 0.0631, 0.8948, 0.1128], ["C", "2i", 0.2421, 0.3893, 0.1077], ["C", "2i", 0.3116, 0.2702, 0.005], ["H", "2i", 0.051, 0.561, 0.838], ["H", "2i", 0.164, 0.111, 0.282], ["H", "2i", 0.201, 0.054, 0.827], ["H", "2i", 0.232, 0.513, 0.551], ["H", "2i", 0.289, 0.761, 0.383], ["H", "2i", 0.332, 0.239, 0.584], ["H", "2i", 0.347, 0.487, 0.189], ["H", "2i", 0.355, 0.047, 0.231], ["H", "2i", 0.392, 0.1119, 0.638], ["H", "2i", 0.455, 0.272, 0.999], ["P", "2i", 0.1687, 0.7464, 0.5602], ["O", "2i", 0.0771, 0.2961, 0.4495], ["O", "2i", 0.163, 0.7386, 0.3915], ["O", "2i", 0.3037, 0.6128, 0.5964], ["O", "2i", 0.3037, 0.9148, 0.686], ["O", "2i", 0.4355, 0.209, 0.641], ["N", "2i", 0.1413, 0.7801, 0.0138], ["N", "2i", 0.159, 0.1298, 0.896], ["N", "2i", 0.205, 0.0364, 0.2185]]}}, "notes_on_the_results": {"notes": ["DFT reaches this structure both by itself and after a learned potential has taken the relaxation's first steps. No distortion of lower symmetry was looked for, except any that an order of spins or orbitals brings, so the crystal may be unstable against one.", "Its volume ends 6% smaller than in the measured structure from which it began. The calculation leaves out thermal and zero-point expansion.", "The strongest bonds, judged by their lengths, form separate C₄H₆N₃, H₂PO₄ and H₂O groups, and the shortest contact between those is H–O at 1.54 Å. Between atoms other than H it is O–O at 2.56 Å.", "The relaxed crystal is itself among the listed phases, and the Materials Project or the COD lists a sample in its space group.", "No moments survive from a start with parallel spins.", "The band gap is indirect, from the zone-boundary point k = (0, 0, 0.5) to the zone-boundary point k = (0, 0.5, 0). The least direct gap lies at a point near k = (−0.1, 0.45, 0.01). Here k is in the reciprocal axes of the conventional cell."]}, "run_times": {"relaxation_and_ground_state": ["The learned potential PET-MAD, first guess at the structure, which DFT may not use (46 atoms): 27 s on 4 vCPUs (AMD EPYC).", "r²SCAN+rVV10 single point, 2 runs (46 atoms, 36 k-points, spin-polarised): 13 to 17 s each on 16 vCPUs (AMD EPYC).", "r²SCAN+rVV10 relaxation, 4 runs (46 atoms): from 13 s (16 k-points, 5 steps) to 36 s (36 k-points, 14 steps) on 16 vCPUs (AMD EPYC), summing to 86 s.", "r²SCAN+rVV10 single point with band energies, 3 runs (46 atoms, 36 k-points): from 10 s (bands at 30 k-points) to 19 s (bands at 116 k-points) on 16 vCPUs (AMD EPYC), summing to 41 s.", "Together these used 44 vCPU-minutes."]}}